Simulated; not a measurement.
{"formula": "YMg30CoO32", "space_group": "P4/mmm", "property": "relaxed structure and formation energy", "method": {"name": "r²SCAN+U (U = 2.3 eV on Co)", "program": "dft", "known_error": "On oxides and halides with a U in our tests, it missed measured formation enthalpies by 0.03 eV per atom and volumes by 1% on average. Its competing phases and elements may have used any of our builds. Put on one zero, their energies agreed within 0.13 meV per atom in nine of ten, but about one magnetic run in fifty ended in another state."}, "notes": ["A learned potential took the relaxation's first steps, and DFT finished it. No distortion of lower symmetry was looked for, except any that an order of spins or orbitals brings, so the crystal may be unstable against one.", "The hull is built from a list of measured and predicted phases of these elements, in the same method. Most of those were relaxed by a learned potential and then loosely by DFT, which in a few left the potential's cell as it was.", "The energies of the metals with a U, and of O₂, F₂ and Cl₂, each have a shift that is fitted to measured formation enthalpies.", "A label such as Mg1 counts that element's sites, in the structure's order.", "The formation energy is relative to hcp Y (ferromagnetic in r²SCAN, unlike the real metal; the moments lower that metal by about 40 meV per Y atom), hcp Mg, Co's fitted energy and O₂'s fitted energy.", "In our tests on oxides, the gap in r²SCAN with a U missed measured ones by 0.5 eV on average, and was about as often too wide as too narrow.", "r²SCAN+U can choose the wrong magnetic order, or give one to a crystal that really has none."], "caution": "Some of these results are doubtful; see the notes after them.", "structure": {"cell": {"a": 8.482, "c": 8.477}, "sites": [["Y", "1a", 0, 0, 0], ["Mg", "1b", 0, 0, 0.5], ["Mg", "1d", 0.5, 0.5, 0.5], ["Mg", "2e", 0, 0.5, 0.5], ["Mg", "2f", 0, 0.5, 0], ["Mg", "4j", 0.2597, 0.2597, 0], ["Mg", "4k", 0.2519, 0.2519, 0.5], ["Mg", "8s", 0.2575, 0, 0.2556], ["Mg", "8t", 0.2538, 0.5, 0.2484], ["Co", "1c", 0.5, 0.5, 0], ["O", "2g", 0, 0, 0.2597], ["O", "2h", 0.5, 0.5, 0.2626], ["O", "4i", 0, 0.5, 0.2533], ["O", "4l", 0.2583, 0, 0], ["O", "4m", 0.2505, 0, 0.5], ["O", "4n", 0.2385, 0.5, 0], ["O", "4o", 0.2483, 0.5, 0.5], ["O", "8r", 0.2495, 0.2495, 0.2495]], "relaxed_in": "r²SCAN+U (U = 2.3 eV on Co)", "before_relaxation": {"source": "a calculated one from the Materials Project", "space_group": "P4/mmm", "cell": {"a": 8.587, "c": 8.581}, "sites": [["Y", "1a", 0, 0, 0], ["Mg", "1b", 0, 0, 0.5], ["Mg", "1d", 0.5, 0.5, 0.5], ["Mg", "2e", 0, 0.5, 0.5], ["Mg", "2f", 0, 0.5, 0], ["Mg", "4j", 0.2599, 0.2599, 0], ["Mg", "4k", 0.2519, 0.2519, 0.5], ["Mg", "8s", 0.2578, 0, 0.2557], ["Mg", "8t", 0.2538, 0.5, 0.2481], ["Co", "1c", 0.5, 0.5, 0], ["O", "2g", 0, 0, 0.2596], ["O", "2h", 0.5, 0.5, 0.2625], ["O", "4i", 0, 0.5, 0.2536], ["O", "4l", 0.2583, 0, 0], ["O", "4m", 0.2508, 0, 0.5], ["O", "4n", 0.2387, 0.5, 0], ["O", "4o", 0.2481, 0.5, 0.5], ["O", "8r", 0.2495, 0.2495, 0.2492]]}}, "values": {"formation_energy_eV_per_atom": -2.98, "energy_above_hull_meV_per_atom": 50, "band_gap_eV": 1.96, "density_g_per_cm3": 3.78, "volume_Å3_per_atom": 9.53, "magnetic_order": "ferromagnetic", "kind_of_order_is_decided_in_this_method": false, "net_moment_μB_per_formula_unit": 2.0, "dimensions_of_bonding": 3, "is_polar": false, "nearest_neighbours_Å": {"Mg–O": 2.01, "Y–O": 2.19, "Co–O": 2.22}, "neighbours": {"Y": "6 O (4 at 2.19 and 2 at 2.20 Å) [YO₆ octahedron]", "Mg1, Mg2 and Mg3": "6 O at 2.01 to 2.14 Å [MgO₆ octahedron]", "Mg4": "6 O (2 at 2.02, 2 at 2.05 and 2 at 2.15 Å) [MgO₆ octahedron]", "Mg5, Mg6, Mg7 and Mg8": "6 O at 2.05 to 2.20 Å [MgO₆ octahedron, angles 85 to 100°]", "Co": "6 O (4 at 2.22 and 2 at 2.23 Å) [CoO₆ octahedron]", "O1 and O4": "5 Mg at 2.04 to 2.20 Å and 1 Y at 2.19 to 2.20 Å", "O2 and O6": "5 Mg at 2.01 to 2.11 Å and 1 Co at 2.22 to 2.23 Å", "O3, O5, O7 and O8": "6 Mg at 2.06 to 2.15 Å"}, "shortest_distances_of_other_pairs_Å": {"Mg–Co": 2.88, "Mg–Mg": 2.92, "Y–Mg": 3.08}, "lowest_mixture_of_other_formulas": [{"formula": "MgO", "space_group": "Fm-3m", "share_of_atoms": 0.891, "formation_energy_eV_per_atom": -3.047, "structure_is_from": "the Materials Project"}, {"formula": "Mg3CoO4", "space_group": "Pm-3m", "share_of_atoms": 0.062, "formation_energy_eV_per_atom": -2.597, "structure_is_from": "the Materials Project"}, {"formula": "Y2O3", "space_group": "Ia-3", "share_of_atoms": 0.039, "formation_energy_eV_per_atom": -3.96, "structure_is_from": "the Materials Project"}, {"formula": "Co", "share_of_atoms": 0.008}], "energy_above_that_mixture_meV_per_atom": 50}, "notes_on_the_results": {"notes": ["Through its 6 O, Y shares edges with 12 Mg, and corners with 6 Mg. Through its 6 O, each Mg shares edges with 0 to 1 Y, 10 to 12 Mg and 0 to 1 Co, and corners with 0 to 2 Y, 2 to 6 Mg (Mg–O–Mg 170 to 180°) and 0 to 2 Co. Through its 6 O, Co shares edges with 12 Mg, and corners with 6 Mg.", "No other structure of this formula was found to lie lower.", "The lowest calculated mixture of competing phases rests on the fitted energy of Co, with which that metal's compounds are usually off by 0.1 eV for each of its atoms, and seldom by over 0.3. Alloys and other metal-rich compounds of Co are left out in r²SCAN+U, and one of them might lower the mixture.", "The magnetic order is undecided, since the lowest states are too close to rank with confidence. The spins lie 8.5 Å or more apart and hardly couple, so they would be paramagnetic at all but the lowest temperatures.", "Occupations of the d shells' natural orbitals, out of 1 for each spin, with U = 2.3 eV on Co: Co, majority 1.00 × 2, 0.98 × 3 and minority 0.97 × 3, 0.06 × 2.", "Whether the band gap is direct is left open, since the calculated cell is nearly 32 copies of a smaller one, whose bands it folds together."]}, "run_times": {"relaxation_and_ground_state": ["The learned potential PET-OMat, first guess at the structure, which DFT may not use (64 atoms): 9 s on 4 vCPUs (AMD EPYC).", "r²SCAN+U single point, 11 runs (spin-polarised): from 16 s (64 atoms, 16 k-points, light settings) to 2.4 min (128 atoms, 4×4×4 k-mesh) on 16 vCPUs, summing to 9.4 min.", "r²SCAN+U single point (64 atoms, 3×3×3 k-mesh, light settings): 29 s on 4 vCPUs (Intel Xeon).", "r²SCAN+U relaxation (64 atoms, 3×3×3 k-mesh, spin-polarised, 5 steps): 42 s on 16 vCPUs (Intel Xeon).", "r²SCAN+U single point with band energies, 2 runs (64 atoms, 128 k-points, spin-polarised): 2.5 min (bands at 49 k-points) and 2.8 min (bands at 52 k-points) on 16 vCPUs (Intel Xeon).", "Together these used 4.1 vCPU-hours."]}}